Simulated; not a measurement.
{"formula": "AgMgF3", "space_group": "Pnma", "property": "elastic stiffness", "method": {"name": "r²SCAN, from the stresses under small strains with the atoms relaxed, at 0 K", "program": "dft", "known_error": "In our tests of r²SCAN on semiconductors and insulators without moments, the bulk modulus was typically 6% from the measured one (167 crystals), and the shear modulus 4%, mostly too high (57)."}, "notes": ["The remaining notes are on the crystal's structure and ground state.", "r²SCAN puts Cu's and Ag's filled d levels too high, so such a compound's gap is typically 1 to 2 eV too narrow, and can close."], "caution": "Some of these results are doubtful; see the notes after them.", "structure": {"cell": {"a": 5.539, "b": 7.773, "c": 5.53}, "sites": [["Ag", "4c", 0.015, 0.25, 0.5044], ["Mg", "4a", 0, 0, 0], ["F", "4c", 0.4925, 0.25, 0.4299], ["F", "8d", 0.2307, 0.5364, 0.2694]], "relaxed_in": "r²SCAN", "starting_structure": "a calculated one from the Alexandria database"}, "values": {"bulk_modulus_GPa": null, "shear_modulus_GPa": null, "young_modulus_GPa": null, "poisson_ratio": null, "elastically_stable": null, "elastic_constants_GPa": null, "density_g_per_cm3": 5.28}, "ground_state": {"method": "r²SCAN", "program": "dft", "energy_above_hull_meV_per_atom": 0, "magnetic_order": "none"}, "notes_on_the_results": {"notes": ["A strain of about 1% moves atoms by up to 0.23 Å, too far for the stresses to be taken as linear in it, so there are no reliable elastic constants. The crystal is very soft along that motion, or unstable. Atoms of the site F1, counting that element's sites in the structure's order, move furthest, one of them roughly along a, under the strain ε₂ = −1%, ε₅ = +1.5% (x along a and y in the plane of a and b).", "A linear fit to the stresses all the same gives, in GPa, C₁₁ = 142, C₁₂ = 64.1, C₁₃ = 67.4, C₂₂ = 128, C₂₃ = 77.6, C₃₃ = 151, C₄₄ = 38.8, C₅₅ = 4.8, C₆₆ = 39.0 (atoms relaxed under strains of about 1%, x along a and y in the plane of a and b). Hill's mean of those gives a bulk modulus of 93.0 GPa and a shear modulus of 23.3 GPa. These numbers may be far off, and don't count as results."]}, "run_times": {"this_property": ["r²SCAN relaxation in a fixed cell for the elastic constants, 6 runs (20 atoms, 72 k-points): from 13 s (8 steps) to 35 s (5 steps) on 16 vCPUs, summing to 2.5 min."]}}